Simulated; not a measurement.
{"formula": "Am2I5", "space_group": "P2_1/m", "property": "magnetic ordering temperature, exchange couplings and magnons", "method": {"name": "r²SCAN linear response, with a classical Monte Carlo", "program": "The DFT code and UppASD 6.0.2", "known_error": "Our tests had too few crystals with such spins to give its error, but a weak ferromagnet's temperature can be over ten times too high."}, "notes": ["These values belong to the calculated collinear order, which may well not be the real one, and another order would have others.", "The spins are turned slightly, with all the electrons free to relax, and the energy is mapped on E = −Σ J e·e over pairs of unit vectors, so a positive J favours parallel spins.", "The response is on a k-mesh of 198 points, with 152 empty bands and a smearing of 0.1 eV.", "The Curie–Weiss temperature is much rougher than an ordering temperature, and can have the wrong sign where couplings compete.", "An element's sites are numbered as they come in the structure.", "The remaining notes are on the crystal's structure and ground state.", "Nearly all the compounds of Am from which the hull is built are copies of like elements' compounds, so a missing competing phase is likelier than usual.", "A partly filled 5f shell has several states in r²SCAN, and a calculation can end in one that is up to 0.1 eV per atom above the lowest, with another gap and another ranking of the magnetic orders. In our tests, r²SCAN's volumes for metals with moments on americium ran from 4 to 15% too large. In our tests against measurement, r²SCAN bound trivalent americium too weakly, by about 0.8 eV for each Am atom, and tetravalent by 0.4. So it can make americium divalent where it really isn't.", "The ground state's moments on americium are the spins alone, without the orbital moments that spin–orbit coupling brings. In trivalent americium, the usual kind, the orbital moment cancels the spin, so americium may really have no moment.", "DFT can miss strong correlation in the 5f bands of americium, so the real states at the Fermi level may be quite different.", "Without a U, r²SCAN+rVV10 can turn an insulating oxide or halide with moments into a metal.", "r²SCAN+rVV10 can give a metal moments that are too large, or that the real one lacks, and can choose the wrong order."], "caution": "Some of these results are doubtful; see the notes after them.", "values": {"curie_temperature_K": null}, "structure": {"cell": {"a": 8.591, "b": 4.418, "c": 14.688, "beta": 89.62}, "sites": [["Am", "2e", 0.0713, 0.25, 0.1495], ["Am", "2e", 0.5787, 0.25, 0.6475], ["I", "2e", 0.1557, 0.25, 0.7797], ["I", "2e", 0.1419, 0.25, 0.3727], ["I", "2e", 0.4464, 0.25, 0.186], ["I", "2e", 0.6597, 0.25, 0.4298], ["I", "2e", 0.7998, 0.25, 0.988]], "relaxed_in": "r²SCAN+rVV10", "starting_structure": "a guess, made by putting other elements into another crystal's structure, with its cell estimated from like compounds, by learned potentials and a fit to DFT's volumes"}, "ground_state": {"method": "r²SCAN+rVV10", "program": "dft", "energy_above_hull_meV_per_atom": 0, "magnetic_order": "ferromagnetic", "kind_of_order_is_decided_in_this_method": false}, "notes_on_the_results": {"notes": ["Because of the f moments of Am, none of the figures below is given as a value.", "An oxide or a halide without a gap is often a false metal, whose couplings can be far from the real crystal's.", "In this calculation it is a metal. Its spins are Am1 6.44 and Am2 6.53 μB, with what they induce around them. Spin–orbit coupling is left out, and the functional describes the f moments of Am badly, so what follows may be far from the truth.", "The chief couplings in meV, each with the first atom's number of such neighbours: Am1–Am1 +8.1 (2 at 4.42 Å), +2.9 (2 at 5.07 Å); Am2–Am2 +3.6 (2 at 4.42 Å), +5.0 (2 at 5.06 Å); Am1–Am2 +2.4 (2 at 4.79 Å), +0.37 (2 at 6.69 Å). They are chosen by strength, number and nearness, and the strongest left out is Am1–Am1 +0.5 (2 at 8.05 Å).", "All of one atom's couplings add up to: Am1 +29.7, Am2 +24.3 meV. The model fades them out between 7 and 14 Å, and each sum is of the faded ones, though the chief couplings are given whole.", "In the model this order is stable against every small turn, so no spiral, canting or other order lies lower.", "In a classical Monte Carlo (UppASD) it orders at 68 K, against 107 K in mean field. The Curie–Weiss temperature is +104 K.", "Magnons, by UppASD's linear spin-wave theory without anisotropy: their band is 14 meV wide, and the stiffness D of ħω = Dq² is 28 meV Å², the geometric mean of three principal values that run from 10 to 56. That is an exchange stiffness A of 0.53 pJ/m. The higher magnons would be broadened by the electrons' spin flips.", "The remaining notes are on the crystal's structure and ground state.", "The magnetic order is undecided, since the lowest states are too close to rank with confidence.", "Spin–orbit coupling takes the ground state's density of states at the Fermi level from 1.02 to 1.49 per eV per atom. So large a change may come from a sharp peak, and is then unreliable."]}, "run_times": {"this_property": ["r²SCAN single point (14 atoms, 24 k-points, spin-polarised, light settings): 2.1 min on 4 vCPUs (Intel Xeon).", "r²SCAN single point with exchange couplings (14 atoms, 198 k-points, spin-polarised): 38 min on 32 vCPUs (Intel Xeon).", "UppASD, classical Heisenberg Monte Carlo temperature scan with the model's ground state and spin waves (4 spins and 160 couplings per cell, supercells of some thousands of spins): 36 s on 16 vCPUs (AMD EPYC).", "Together these used 21 vCPU-hours."]}}